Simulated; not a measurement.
{"formula": "Er2Co12P7", "space_group": "P-6", "property": "electric field gradients and quadrupole couplings", "method": {"name": "r²SCAN", "program": "our DFT code", "known_error": "In our tests on 74 crystals, none a known magnet or with a U, 83 quadrupole couplings lay typically 10% from the measured ones, but small ones can be far off, and in four salts with nearly degenerate d orbitals Fe's Mössbauer splittings were mostly 1.6 to 3 times too large."}, "notes": ["The gradients are for atoms at rest. Vzz is the tensor's principal value of largest size. A coupling is the size of eQVzz/h, for the isotope's tabulated quadrupole moment Q (Stone, IAEA, INDC(NDS)-0833, 2021). A site's number counts its element's sites in the structure's order.", "The gradients are those of the magnetic state, whose order, uneven filling of the orbitals or slight distortion can give a site a gradient or an asymmetry that the structure's symmetry forbids. Where it makes a site's atoms differ, the largest is given. An NQR line leaves out the hyperfine field of that order, which would split it.", "In our tests on five metals of lanthanides with 4f in the core, each relaxed in both codes, our DFT code's and VASP's gradients at atoms other than the lanthanide and Pt differed by up to a quarter, and small ones and their asymmetries by more.", "Any hyperfine field from the 4f moments of Er is left out.", "The remaining notes are on the crystal's structure and ground state.", "Er is calculated as trivalent, with its 4f electrons held in the core, so their moment and levels are left out. Its PAW file is pslibrary's, regenerated with an added f projector that was set by agreement with VASP.", "r²SCAN puts the magnetic metals Cr, Fe and Co too low in energy beside many of their compounds, so one that has been made can seem unstable, most of all where that element is among its competing phases.", "r²SCAN can give a metal moments that are too large, or that the real one lacks, and can choose the wrong order."], "caution": "Some of these results are doubtful; see the notes after them.", "structure": {"cell": {"a": 8.901, "c": 3.573}, "sites": [["Er", "1a", 0, 0, 0], ["Er", "1d", "1/3", "2/3", 0.5], ["Co", "3j", 0.0993, 0.3933, 0], ["Co", "3j", 0.3937, 0.2144, 0], ["Co", "3k", 0.0489, 0.7668, 0.5], ["Co", "3k", 0.5385, 0.1061, 0.5], ["P", "1e", "2/3", "1/3", 0], ["P", "3j", 0.0761, 0.6299, 0], ["P", "3k", 0.2623, 0.0412, 0.5]], "relaxed_in": "r²SCAN", "starting_structure": "a calculated one from the Materials Project"}, "values": {"sites": {"Er1": {"Vzz_1e21_V_per_m2": null}, "Er2": {"Vzz_1e21_V_per_m2": null}, "Co1": {"Vzz_1e21_V_per_m2": -2.28, "asymmetry": 0.1, "Vzz_axis": "at right angles to c", "isotope": "59Co", "quadrupole_coupling_size_MHz": 23.1, "highest_NQR_line_MHz": 4.95}, "Co2": {"Vzz_1e21_V_per_m2": -2.67, "asymmetry": 0.24, "Vzz_axis": "at right angles to c", "isotope": "59Co", "quadrupole_coupling_size_MHz": 27.1, "highest_NQR_line_MHz": 5.77}, "Co3": {"Vzz_1e21_V_per_m2": -1.46, "asymmetry": 0.13, "Vzz_axis": "at right angles to c", "isotope": "59Co", "quadrupole_coupling_size_MHz": 14.8, "highest_NQR_line_MHz": 3.18}, "Co4": {"Vzz_1e21_V_per_m2": -1.72, "asymmetry": 0.33, "Vzz_axis": "at right angles to c", "isotope": "59Co", "quadrupole_coupling_size_MHz": 17.5, "highest_NQR_line_MHz": 3.71}, "P1": {"Vzz_1e21_V_per_m2": 5.12, "asymmetry": 0.0}, "P2": {"Vzz_1e21_V_per_m2": -2.0, "asymmetry": 0.33}, "P3": {"Vzz_1e21_V_per_m2": 0.47, "asymmetry": 0.82}}}, "ground_state": {"method": "r²SCAN", "program": "our DFT code", "energy_above_hull_meV_per_atom": 1, "magnetic_order_without_4f_moments": "ferromagnetic"}, "notes_on_the_results": {"notes": ["In 10²¹ V/m², Vzz comes out as −0.73 (asymmetry 0.00) at Er1 and −3.24 (asymmetry 0.00) at Er2. That isn't given as a value, since the 4f electrons are frozen as a round shell, which leaves out their own gradient.", "By Löwdin's projections, Co1's d orbitals hold 8.00 electrons, and dxy + dx²−y² − (dxz + dyz)/2 − dz² is −0.03, with z along the axis of Vzz; Co2's d orbitals hold 8.03 electrons, and dxy + dx²−y² − (dxz + dyz)/2 − dz² is −0.04, with z along the axis of Vzz; Co4's d orbitals hold 7.90 electrons, and dxy + dx²−y² − (dxz + dyz)/2 − dz² is −0.03, with z along the axis of Vzz. These counts move charge from anions to cations, so they compare only between sites with like neighbours, and to about 0.03 electron. A positive imbalance makes Vzz more positive, but uneven p orbitals, which aren't counted, often outweigh it.", "At P1, P2 and P3, a coarser mesh of k-points may change the gradient by up to a quarter, or by 0.04 × 10²¹ V/m² where it is small.", "Where the asymmetry is near 1, Vzz's sign and axis say little."]}, "run_times": {"this_property": ["Our DFT code, r²SCAN single point with electric field gradients, 2 runs (21 atoms, spin-polarised): 2.0 min (504 k-points) and 3.0 min (882 k-points) on 16 vCPUs (AMD EPYC).", "Our DFT code, r²SCAN single point (21 atoms, 504 k-points, spin-polarised): 2.6 min on 16 vCPUs (AMD EPYC).", "Together these used 2.0 vCPU-hours."]}}